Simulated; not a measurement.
{"subject": "Segregation of H as an interstitial to the coincidence interface of Si-terminated CoSi2(111) with Ta-terminated WC-type TaN(0001)", "series": ["Guests as interstitials at the coincidence interface of Si-terminated CoSi2(111) with Ta-terminated WC-type TaN(0001), in which the guest changes", "H as an interstitial at the interfaces of CoSi2 (fluorite), in which the other material or the faces that meet changes"], "method": "Plane-wave PAW r²SCAN, at a cutoff of 510 eV, with no spin–orbit coupling, zero-point energy or entropy. The periodic cell has 189 sites and one guest for every 0.86 nm² of the interface, 9.9 Å from its images. Its size is fixed, and its second interface, whose atoms are held, is 15.5 Å away across the CoSi2. The learned potential PET-MAD proposed forms at the interface from 66 starts. r²SCAN relaxed 6 of those forms, mostly the likeliest to be lowest. The perfect crystal, in a cell of 96 sites, was searched likewise. Throughout, the perfect crystal included, the guest is an added atom. It may prefer another sort of site, which isn't compared here. A guest beside a vacancy wasn't tried, and a large one may lie lower there. Nor was it tried on the sites of the TaN or inside that, where it may lie lower. Relaxations ran to 0.015 eV/Å, looser than the program's default, on 4 k-points with a Gaussian smearing of 0.25 eV. Each energy is a single point on 24 k-points, at a smearing of 0.15 eV, with a search for lower electronic states, extrapolated to no smearing. In those the program solves a few k-points and interpolates to the rest, which isn't its default, and the search's trials take a coarser mesh. The other cells' meshes are about as dense. The other methods are such single points on r²SCAN's lowest structures, scaled to their own volume of CoSi2: PBEsol (480 eV, lengths × 0.9993) and RPBE (480 eV, lengths × 1.0144). Neighbours are an element's atoms up to 1.25 times as far as its nearest. A segregation energy is a form's energy less that of the guest's lowest form in the perfect crystal, so a negative one means that the interface binds it. Whether the guest would dissolve or precipitate isn't tested.", "known_errors": "In our tests on 6 cases at interfaces, twice the area moved the lowest segregation energy by 0.04 eV on average (8% of the mean size, and at most 0.11 eV), and the change in the work of separation by 0.07 eV on average (8% of the mean size, and at most 0.18 eV). Harder searches on other potentials found a form over 0.05 eV lower, in the bulk or at the interface, in none of 20 random cases, and on the faces in 4 of 20. None of those tests had a compound wire or SiO2. An added guest in a conducting compound has many forms. ", "lab_check": "Too few measurements could be compared to pass or fail our segregation energies at interfaces. Against the only one, a loosely measured enthalpy at Al's interface with Al₂O₃, r²SCAN bound the guest too weakly, by 57% of the measured size.", "clean_interface": {"method": "r²SCAN", "surface_cells_of_wire_and_partner": [7, 12], "angle_between_their_shortest_lattice_vectors_deg": 10.9, "wire_strain_percent": 0, "partner_principal_strains_percent": [-2.2, -2.2], "wire_thickness_A": 15.5, "partner_thickness_A": 11.0, "wire_atoms_in_a_full_layer": 21, "wire_atoms_added_at_the_interface": 0, "wires_outer_layers": [{"atoms": 21, "spacing_from_the_partners_first_layer_A": 2.78}], "pairs_across_the_interface": {"Co-N": {"shortest_A": 3.96}, "Co-Ta": {"shortest_A": 2.75, "within_3.55_A": {"pairs_per_nm2": 21.0, "mean_A": 3.06}}, "Si-N": {"shortest_A": 3.57}, "Si-Ta": {"shortest_A": 2.42, "within_3.37_A": {"pairs_per_nm2": 25.7, "mean_A": 2.79}}}, "a_layer_of_the_wire": "It has 3 planes, over which its values are means. The outermost plane is 2.15 Å from the partner's first layer.", "work_of_separation_J_m2": 3.88, "work_of_parting_one_layer_within_the_wire_J_m2": 2.96, "found_by": "learned potentials' searches over translations and the number of the wire's formula units, with the lowest forms relaxed in r²SCAN. The orientation and termination were chosen, and the interface was kept sharp."}, "in_the_perfect_crystal": [{"form": "interstitial", "r²SCAN": {"nearest_site_of_the_clean_cell_A": 1.56, "guest_to_neighbours_A": {"Co": [1.45], "Si": [1.99, 1.99, 2.0, 2.0]}, "guest_Voronoi_volume_A3": 8.6, "largest_move_of_the_host_A": 0.11, "guest_Bader_charge_e": -0.3}}], "at_the_interface": [{"form": "interstitial, 0.2 Å from the plane, towards the TaN", "such_places_per_nm2": 1.17, "r²SCAN": {"nearest_site_of_the_clean_cell_A": 1.85, "guest_to_neighbours_A": {"Ta": [1.9, 1.91, 1.93], "N": [2.44], "Co": [2.46, 2.82, 2.9], "Si": [2.52, 2.67, 2.69, 2.97]}, "guest_Voronoi_volume_A3": 10.0, "largest_move_of_the_host_A": 0.14, "guest_Bader_charge_e": -0.51, "segregation_energy_eV": -1.26}}, {"form": "interstitial, 0.2 Å from the plane, towards the TaN", "such_places_per_nm2": 1.17, "r²SCAN": {"nearest_site_of_the_clean_cell_A": 1.8, "guest_to_neighbours_A": {"Ta": [1.88, 1.91, 1.94], "Si": [2.32, 2.69, 2.79], "N": [2.44]}, "guest_Voronoi_volume_A3": 9.9, "largest_move_of_the_host_A": 0.48, "guest_Bader_charge_e": -0.51, "segregation_energy_eV": -1.14}}, {"form": "interstitial, 0.2 Å from the plane, towards the TaN", "such_places_per_nm2": 1.17, "r²SCAN": {"nearest_site_of_the_clean_cell_A": 1.8, "guest_to_neighbours_A": {"Ta": [1.9, 1.92, 1.94], "Co": [2.28], "N": [2.45], "Si": [2.47, 2.56, 2.75]}, "guest_Voronoi_volume_A3": 9.9, "largest_move_of_the_host_A": 0.41, "guest_Bader_charge_e": -0.51, "segregation_energy_eV": -1.12}}, {"form": "interstitial, 0.2 Å from the plane, towards the TaN", "such_places_per_nm2": 1.17, "r²SCAN": {"nearest_site_of_the_clean_cell_A": 1.83, "guest_to_neighbours_A": {"Ta": [1.88, 1.89, 1.91], "Si": [2.28, 2.39, 2.74, 2.78]}, "guest_Voronoi_volume_A3": 9.5, "largest_move_of_the_host_A": 0.07, "guest_Bader_charge_e": -0.58, "segregation_energy_eV": -1.11}}, {"form": "interstitial, 0.3 Å from the plane, towards the TaN", "such_places_per_nm2": 1.17, "r²SCAN": {"nearest_site_of_the_clean_cell_A": 1.8, "guest_to_neighbours_A": {"Ta": [1.88, 1.9, 1.9], "Si": [2.15, 2.53]}, "guest_Voronoi_volume_A3": 9.5, "largest_move_of_the_host_A": 0.12, "guest_Bader_charge_e": -0.59, "segregation_energy_eV": -1.05}}, {"form": "interstitial, 0.3 Å from the plane, towards the TaN", "such_places_per_nm2": 1.17, "r²SCAN": {"nearest_site_of_the_clean_cell_A": 1.77, "guest_to_neighbours_A": {"Ta": [1.87, 1.89, 1.9], "Si": [2.2, 2.49]}, "guest_Voronoi_volume_A3": 9.6, "largest_move_of_the_host_A": 0.24, "guest_Bader_charge_e": -0.59, "segregation_energy_eV": -0.98}}], "lowest_form": {"segregation_energy_eV": {"r²SCAN": -1.26, "PBEsol": -1.14, "RPBE": -1.18}, "agreement": "The methods agree on the sign. In r²SCAN, PBEsol and RPBE the interface binds the guest. They span 0.12 eV, or 10% of the largest."}, "cohesion": {"method": "The cell is parted between its two materials by 13 Å of vacuum, with a dipole correction, and relaxed. The change in the work of separation is the guest's energy on the faces less that in its lowest form at the interface (Rice and Wang's measure), so a positive one strengthens it and a negative one embrittles it. This is ideal brittle parting, with no plasticity, and it matters only as far as the guest gathers there. r²SCAN relaxed 5 of the potential's forms on the faces. The two materials stay joined at the cell's second interface.", "lab_check": "This sort missed its lab check, of the sign of a guest's effect on adhesion. With the guest in the lowest form that counted on either face, r²SCAN (in some cases r²SCAN+rVV10) had the right sign in 12 of 13 cases where it lowers a measured adhesion, and in 6 of 11 where it raises one (3 of 11 before we found values on oxides' faces unsound, and stopped counting them). With the guest kept on the wire's face those were 9 of 13 and 9 of 11. Most of the measurements are loose, and a bare face can be far more reactive than a real one.", "with_the_guest_on_the_face_of_the_wire": {"form": "added, 0.9 Å beyond the outermost plane of the face of CoSi2", "r²SCAN": {"guest_to_neighbours_A": {"Co": [1.59], "Si": [1.72]}, "largest_move_of_the_host_A": 0.11, "guest_Bader_charge_e": -0.45, "change_in_work_function_eV": -0.09, "segregation_energy_eV": -1.44}, "change_in_work_of_separation_eV_per_guest": {"r²SCAN": -0.18, "PBEsol": -0.13, "RPBE": -0.09}, "at_this_coverage": {"r²SCAN": {"J_m2": -0.03, "percent_of_the_clean_work": -0.9}}, "agreement": "The methods agree on the sign. In r²SCAN, PBEsol and RPBE it lowers the work of this parting, which isn't the easiest. They span 0.09 eV, or 50% of the largest."}, "with_the_guest_on_the_face_of_the_other_material": {"form": "added, 1.1 Å beyond the outermost plane of the face of TaN", "r²SCAN": {"guest_to_neighbours_A": {"Ta": [1.99, 1.99, 1.99]}, "largest_move_of_the_host_A": 0.02, "guest_Bader_charge_e": -0.64, "change_in_work_function_eV": -0.04, "segregation_energy_eV": -2.34}, "change_in_work_of_separation_eV_per_guest": {"r²SCAN": -1.08, "PBEsol": -0.95, "RPBE": -0.96}, "at_this_coverage": {"r²SCAN": {"J_m2": -0.2, "percent_of_the_clean_work": -5.2}}, "agreement": "The methods agree on the sign. In r²SCAN, PBEsol and RPBE it lowers the work of separation of the interface. They span 0.13 eV, or 12% of the largest."}, "notes_on_the_results": {"doubts": ["The clean CoSi2 parts more easily within itself, so this isn't where the joint would break, and its own atoms may also gain by staying on the other face."]}}, "structure": {"about": "The lowest form at the interface, relaxed in r²SCAN, in Å, from the guest outwards. The interface is normal to z.", "cell": [[9.396, 3.255, 0.0], [-7.517, 6.51, 0.0], [-0.164, 0.915, 26.537]], "atoms": "H 0.00 0.00 0.00; Ta -0.30 -1.61 0.97; Ta -1.18 1.12 0.99; Ta 1.58 0.51 0.99; N 0.02 0.00 2.44; Co -0.18 1.78 -1.69; Si 1.89 0.89 -1.41; Si -2.25 0.73 -1.23; Si -0.12 -0.34 -2.66; Co 1.76 -1.37 -1.72; Co -1.87 -1.51 -1.62; Si 0.00 -2.70 -1.24; Ta -3.07 -1.06 0.86; Ta 0.71 3.21 0.89; Ta 2.48 -2.16 0.94; N -2.79 0.55 2.35; N -1.87 -2.17 2.33; N -0.89 2.73 2.38; N 0.95 -2.73 2.38; N 1.93 2.16 2.40; N 2.85 -0.56 2.40; Ta -1.23 1.09 3.83; Ta -0.29 -1.64 3.82; Si -0.29 3.97 -1.30; Ta 1.60 0.54 3.84; Si 1.75 2.91 -2.70; Ta -2.15 -3.79 0.67; Ta -4.02 1.65 0.79; Si -2.02 2.90 -2.71; Ta 3.48 2.64 0.89; Ta 4.38 -0.01 0.84; Ta -2.15 3.83 0.83; Si -0.13 1.81 -4.14; Si 3.64 -0.36 -2.70; Co 3.72 1.86 -2.00; Si 3.64 -2.66 -1.24; Si 1.76 -1.43 -4.14; Si -3.82 -0.37 -2.76; Si -1.97 -1.45 -4.13; Si 1.72 -3.61 -2.70; Co -3.92 1.82 -2.15; Si -2.00 -3.62 -2.64; Co -0.12 -0.35 -4.91; Ta -3.11 -1.09 3.79; Ta 0.66 3.26 3.80; Ta 2.54 -2.18 3.81; N 0.03 0.00 5.26; N -3.72 3.26 2.32; N 0.97 4.88 2.30; N 4.74 1.61 2.34; Ta -4.04 1.63 3.78; Si 5.56 0.82 -1.31; Ta -2.16 3.80 3.78; Ta 4.42 0.00 3.79; Ta 3.49 2.71 3.81; Si -5.67 0.80 -1.24; Co 5.46 -1.37 -1.67; Si 3.66 1.81 -4.26; N -1.86 -2.18 5.24; N -2.80 0.54 5.25; Co 1.75 2.89 -4.94; N -0.91 2.72 5.26; N 0.97 -2.73 5.25; N 2.86 -0.55 5.26; N 1.92 2.17 5.28; Si 1.76 0.71 -5.72; Co -1.97 2.93 -4.96; Si -3.87 1.80 -4.36; Si -1.97 0.75 -5.75; N -5.60 1.07 2.32; Co 3.64 -0.38 -4.96; N 5.67 -1.08 2.27; Si -0.15 -2.51 -5.73; Si -0.14 -4.72 -4.15; Co -3.83 -0.39 -5.01; Co 1.71 -3.60 -4.94; Co -2.00 -3.62 -4.90; Ta -0.28 -1.63 6.69; Ta -1.22 1.09 6.70; Ta 1.61 0.54 6.72; Si -0.10 4.00 -5.74; Si 5.51 -1.44 -4.14; N -3.72 3.25 5.24; N 0.97 4.88 5.23; Ta -6.86 2.14 0.87; Si 3.63 -2.54 -5.74; Si -0.12 -0.36 -7.24; N 4.73 1.63 5.26; Ta -3.11 -1.08 6.70; Ta 2.54 -2.18 6.69; Ta 0.66 3.25 6.72; N -5.60 1.08 5.26; N 5.67 -1.09 5.23; Si 5.52 0.70 -5.74; Ta -4.04 1.62 6.71; Si 1.76 2.89 -7.25; Ta -2.16 3.80 6.71; Ta 4.42 0.00 6.71; Si -1.99 2.90 -7.27; Ta 3.48 2.71 6.76; Co -7.74 1.70 -1.69; N 0.05 -0.01 8.11; Ta -6.86 2.16 3.79; Si 3.64 -0.37 -7.26; Si -5.76 0.72 -5.74; Ta 7.23 -0.55 3.75; Co 1.76 0.72 -8.02; Si -3.88 -0.36 -7.30; Si 1.75 -3.62 -7.26; Co -1.99 0.73 -8.03; Si -2.00 -3.61 -7.24; Co -0.12 -2.53 -8.02; N -1.86 -2.16 8.10; N 0.96 -2.73 8.10; N -2.78 0.56 8.13; N -0.90 2.72 8.16; N 2.87 -0.57 8.14; N 1.92 2.16 8.21; Co -0.11 3.99 -8.03; Si -0.11 1.81 -8.78; Si 1.76 -1.45 -8.80; Si -2.00 -1.45 -8.81; Co 3.64 -2.54 -8.03; Co -3.88 -2.54 -8.03; N 0.94 4.88 8.13; N -3.72 3.24 8.15; N 4.73 1.63 8.20; Ta -1.14 1.09 9.56; Si 3.64 1.80 -8.80; Ta -0.28 -1.63 9.61; Ta 1.61 0.50 9.61; Si -3.88 1.80 -8.79; Ta -6.86 2.16 6.70; Ta 7.23 -0.55 6.68; Co -5.77 0.72 -8.03; N 5.66 -1.09 8.15; Si -0.12 -4.69 -8.81; N -5.61 1.08 8.20; Ta 2.50 -2.25 9.55; Ta -3.07 -1.06 9.60; Ta 0.68 3.30 9.64; Si 5.52 -1.45 -8.78; Si 1.78 0.70 -10.31; Si -2.00 0.71 -10.32; Ta -4.01 1.58 9.64; Ta 4.37 -0.01 9.64; Si -0.12 -2.53 -10.32; Ta -2.16 3.80 9.70; Ta 3.48 2.71 9.86; Si -0.11 3.99 -10.32; Si 3.63 -2.53 -10.31; Co -0.08 1.79 -11.08; Si -3.87 -2.51 -10.32; Co 1.76 -1.46 -11.12; Co -1.99 -1.45 -11.13; Co 3.64 1.80 -11.12; Si -5.78 0.71 -10.31; Si -0.11 -0.36 -11.89; Co -3.91 1.78 -11.09; Ta 7.19 -0.48 9.55; Si 1.56 1.76 11.77; Ta -6.90 2.18 9.60; Co -0.13 -4.70 -11.13; Si -2.21 1.79 11.74; Si -0.29 -1.62 12.07; Co -0.27 0.54 12.18; Si -2.00 2.89 -11.68; Si 1.77 2.90 -11.88; Si 3.63 -1.66 11.74; Si 3.63 -0.36 -11.88; Co 5.52 -1.41 -11.09; Si -3.88 -0.37 -11.89; Co 1.58 -2.71 12.16; Si 1.75 -3.63 -11.90; Si -4.14 -1.71 11.76; Si -2.01 -3.61 -11.90; Co -2.16 -2.70 12.16; Si -0.40 4.77 11.73; Co 3.39 0.56 12.23; Co -4.01 0.47 12.23; Co 1.65 3.87 12.23; Si -5.79 1.60 11.76; Si 1.64 -0.54 13.17; Si -2.18 -0.50 13.17; Co -2.17 3.80 12.66; Si -0.26 2.72 13.20; Si -0.31 -3.82 13.17; Si 3.47 2.72 13.16; Si -4.06 2.70 13.19; Si 5.34 -0.51 13.20"}, "run_times": ["relaxations with the learned potential PET-MAD, which propose the guest's sites, 3 runs (96 to 189 atoms): 178 to 510 s each on 16 vCPUs (AMD EPYC, Intel Xeon).", "r²SCAN relaxation, 11 runs (96 to 190 atoms): 70 to 1,114 s each on 8 vCPUs (AMD EPYC).", "r²SCAN single point, with a search for lower electronic states, in the DFT code, 2 runs (96 to 97 atoms): 477 to 479 s each on 8 vCPUs (AMD EPYC).", "PBEsol stresses of the perfect crystal, for its lattice, in the DFT code (3 atoms): 6 s on 16 vCPUs (AMD EPYC).", "PBEsol single point, with a search for lower electronic states, in the DFT code, 2 runs (96 to 97 atoms): 230 to 275 s each on 8 vCPUs (AMD EPYC).", "RPBE stresses of the perfect crystal, for its lattice, in the DFT code (3 atoms): 6 s on 16 vCPUs (AMD EPYC).", "RPBE single point, with a search for lower electronic states, in the DFT code, 2 runs (96 to 97 atoms): 225 to 246 s each on 8 vCPUs (AMD EPYC).", "r²SCAN single point, with a search for lower electronic states, in the DFT code, 5 runs (189 to 190 atoms): 69 to 684 s each on one H200.", "r²SCAN single point, with a search for lower electronic states, in the DFT code, 6 runs (190 atoms): 1,721 to 2,139 s each on 16 vCPUs (AMD EPYC).", "PBEsol single point, with a search for lower electronic states, in the DFT code (190 atoms): 822 s on 16 vCPUs (AMD EPYC).", "PBEsol single point, with a search for lower electronic states, in the DFT code, 5 runs (189 to 190 atoms): 41 to 50 s each on one H200.", "RPBE single point, with a search for lower electronic states, in the DFT code (190 atoms): 1,188 s on 16 vCPUs (AMD EPYC).", "RPBE single point, with a search for lower electronic states, in the DFT code, 5 runs (189 to 190 atoms): 30 to 65 s each on one H200.", "r²SCAN relaxation, 2 runs (189 atoms): 17 to 21 s each on one H200.", "r²SCAN relaxation, 5 runs (190 atoms): 446 to 614 s each on 16 vCPUs (AMD EPYC, Intel Xeon)."]}